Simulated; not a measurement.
{"film": "amorphous InGaZnO₄ (cooled at 270 K/ps)", "defect": "an oxygen vacancy", "method": "Plane-wave PAW DFT in VASP 6.6.1, with the potentials In_d, Ga_d_GW, Zn, O and H, at 450 eV, in a periodic amorphous cell of about 72 metal atoms, made self-consistent at the one k-point (¼, ¼, ¼). Each run begins with a rough one in PBEsol, which in a charged cell gives a BRMIX warning, as it starts from neutral atoms. Every run is a single point at a structure that r²SCAN relaxed in our DFT code, in a cell that a learned potential had quenched. A defect's structure is a minimum from a search about one site. It needn't be the lowest there, nor its charge the stable one. The cell has one defect for about 100 O, and a uniform background cancels any charge. Its O are matched to the perfect film's by the least movement, which also names any vacant site, and a distance from the defect is from the nearest of that site and its H. The O K edge is the absorption of X-rays by one O's 1s electron, in the dipole approximation, as the mean of three polarisations. The cell is made self-consistent, without spin, with a whole 1s electron or half of one taken from that O and from the cell, in the meta-GGA r²SCAN or LAK. With that density held, the empty levels are found at four special k-points. A line's energy is its level, plus the cost in total energy of the whole hole in the same functional, plus one constant for each method, which puts crystalline ZnO's highest peak at 537.6 eV, the median of seven published spectra, which span 1.1 eV. Lines are Gaussians, 1 eV wide at half height, and there are no vibrations or excitations of a second electron. Everything is for 528 to 548 eV. The edge is where the cross-section first reaches 0.25 Mb, the mean energy is weighted by it, and a peak is a maximum that stands out by 3% of the highest. An initial-state shift is the depth of r²SCAN's 1s level with no hole, less the mean in the perfect cell. For that, the levels of the half of the atoms that lie furthest from the defect are aligned with the perfect cell's. The O is the hydroxyl's, or at a vacancy the one within 4 Å whose level the vacancy changes most, up or down. It's compared with the O at the same site of the perfect film. A film's spectrum would be the mean over all its O. In, Ga and Zn count as bonded to O within 2.65, 2.35 and 2.5 Å, and to H within 2.45, 2.2 and 2.25, and H to O within 1.3.", "film's_making": "The film is modelled by 8 cubic, periodic and stoichiometric cells of 168 atoms, with no surface and no hydrogen of their own. A learned potential cooled each from a melt, at 270 K/ps from 1,900 to 700 K, at no pressure. r²SCAN relaxed the cells to zero pressure, though a cube keeps a shear stress of about 1 GPa, and aged them: it put a vacancy (neutral, and +2) or a proton at each O, or a hydride beside each metal atom, relaxed, undid that and relaxed again, and kept any form that was over 0.04 eV lower with no O–O or metal–metal bond. A wider search can still find lower ones. A sputtered or ALD film isn't made so, and its structure may differ.", "known_errors": "At three sites in r²SCAN with a whole hole, a 3×3×3 mesh in place of the four k-points changed the cross-section by 1% on average, and moved the edge and peaks by at most 0.1 eV, though a faint peak can come or go. No larger cell was tried, and no second code has repeated a spectrum.", "lab_check": "Six measured peaks of crystalline β-Ga₂O₃, In₂O₃ and Mg(OH)₂ were compared with our nearest ones. On the scale that we had fixed beforehand, from the highest peaks of ZnO and MgO, r²SCAN's with a whole hole were 1.0 eV off on average, or 30% of the peaks' spacing, which misses our bar of 15%. That matched different peaks of MgO, so after seeing the spectra we set the scale here on ZnO alone. On it the miss is 0.5 eV (15%) with a whole hole in either functional, which is no fresh test. Half a hole does as well on the oxides, but gives no separate first peak in the hydroxide. The heights weren't checked, and we found no measured spectrum of a film like these or of a defect.", "series": "O K edges: oxygen vacancies in amorphous InGaZnO₄ (cooled at 270 K/ps)", "cell": {"name": "cell 3, site 167", "atoms_with_no_defect": "In24 Ga24 Zn24 O96", "side_Å": 13.01, "film's_density_g/cm³": 5.75}, "charge": "0", "metals_about_the_vacant_site_in_the_perfect_film": "In2Zn2", "atoms_within_4_Å_of_the_defect_or_described_below,_by_their_numbers_in_this_cell,_xyz_in_Å": "the vacant site: 0.00 0.00 0.00; Zn 65: 1.45 0.29 0.18; Zn 67: -1.01 1.10 1.14; In 7: -0.58 -1.76 0.33; In 20: -0.93 0.53 -2.14; O 112: -1.77 1.85 -0.67; O 139: -2.15 -1.16 -1.19; O 148: -2.33 -0.42 1.53; O 122: 0.37 2.74 0.70; O 155: 0.71 -0.57 -2.84; O 150: 2.43 -0.06 1.84; O 77: 2.95 -0.87 -0.56; O 162: 0.43 2.17 -2.23; O 136: 0.67 -2.92 -1.23; O 157: 0.94 -2.78 1.45; Ga 26: -0.25 3.32 -0.99; O 119: 2.88 1.90 -0.51; Ga 31: -3.45 -0.81 0.12; In 5: 2.30 -1.71 -2.34; O 123: -1.35 2.13 2.81; O 118: -1.76 -3.46 0.60; Ga 34: 1.96 0.63 3.43", "O": "atom 139", "is": "the most changed O within 4 Å", "neighbours_(and_how_many_O_each_metal_has)": "Ga at 1.88 Å (4 O), In at 2.18 Å (6 O), In at 2.26 Å (5 O), In at 2.29 Å (5 O)", "from_the_defect_Å": 2.72, "in_the_perfect_film": "Ga at 1.87 Å (4 O), In at 2.14 Å (6 O), In at 2.25 Å (6 O), In at 2.33 Å (6 O)", "moved_from_there_Å": 0.12, "initial-state_shift_in_r²SCAN_eV": 0.25, "of_which_the_change_from_the_perfect_film_eV": 0.23, "absorption_in_the_perfect_film": {"cross-section_in_Mb_at_every_0.5_eV_from_528_eV": {"r²SCAN, whole hole": "0.00 0.00 0.00 0.00 0.00 0.00 0.01 0.05 0.12 0.26 0.58 1.08 1.23 0.92 0.61 0.64 0.85 0.96 1.06 1.15 1.02 0.79 0.64 0.58 0.52 0.49 0.49 0.47 0.40 0.33 0.29 0.25 0.24 0.26 0.30 0.29 0.26 0.25 0.24 0.24 0.26", "r²SCAN, half a hole": "0.00 0.00 0.00 0.00 0.00 0.01 0.04 0.08 0.14 0.27 0.60 1.01 1.06 0.78 0.64 0.73 0.80 0.91 1.23 1.50 1.34 1.05 0.92 0.82 0.73 0.70 0.71 0.63 0.51 0.42 0.34 0.30 0.30 0.35 0.38 0.34 0.31 0.28 0.26 0.27 0.28", "LAK, whole hole": "0.00 0.00 0.00 0.00 0.00 0.00 0.02 0.05 0.12 0.26 0.57 1.04 1.17 0.89 0.62 0.68 0.88 0.94 1.01 1.11 0.97 0.75 0.61 0.55 0.49 0.46 0.48 0.47 0.39 0.32 0.29 0.25 0.24 0.26 0.30 0.29 0.26 0.25 0.24 0.24 0.26"}, "peaks_in_eV_(and_Mb)": {"r²SCAN, whole hole": "533.9 (1.24), 537.5 (1.15), 545.2 (0.31)", "r²SCAN, half a hole": "533.8 (1.10), 537.5 (1.50), 544.9 (0.38)", "LAK, whole hole": "533.9 (1.19), 537.5 (1.11), 545.2 (0.30)"}, "edge_eV": {"r²SCAN, whole hole": 532.47, "r²SCAN, half a hole": 532.44, "LAK, whole hole": 532.48}, "mean_energy_eV": {"r²SCAN, whole hole": 538.22, "r²SCAN, half a hole": 538.56, "LAK, whole hole": 538.22}}, "absorption_with_the_defect": {"cross-section_in_Mb_at_every_0.5_eV_from_528_eV": {"r²SCAN, whole hole": "0.00 0.00 0.00 0.00 0.00 0.01 0.03 0.10 0.24 0.47 0.84 1.05 0.93 0.79 0.67 0.65 0.76 0.89 1.00 1.09 0.99 0.80 0.64 0.54 0.46 0.41 0.43 0.42 0.39 0.37 0.34 0.29 0.27 0.28 0.29 0.29 0.28 0.28 0.27 0.24 0.24", "r²SCAN, half a hole": "0.00 0.00 0.00 0.00 0.01 0.03 0.09 0.17 0.30 0.53 0.81 0.92 0.86 0.79 0.76 0.76 0.79 0.92 1.18 1.35 1.23 1.02 0.89 0.76 0.63 0.61 0.60 0.55 0.52 0.46 0.39 0.35 0.33 0.33 0.34 0.34 0.34 0.31 0.27 0.26 0.27", "LAK, whole hole": "0.00 0.00 0.00 0.00 0.00 0.01 0.04 0.11 0.24 0.47 0.82 1.02 0.91 0.77 0.67 0.66 0.76 0.85 0.97 1.06 0.94 0.74 0.61 0.52 0.45 0.40 0.41 0.40 0.38 0.37 0.34 0.29 0.27 0.28 0.29 0.28 0.28 0.28 0.26 0.24 0.24"}, "peaks_in_eV_(and_Mb)": {"r²SCAN, whole hole": "533.5 (1.05), 537.5 (1.09)", "r²SCAN, half a hole": "533.4 (0.92), 537.5 (1.35)", "LAK, whole hole": "533.5 (1.02), 537.4 (1.06)"}, "edge_eV": {"r²SCAN, whole hole": 532.04, "r²SCAN, half a hole": 531.86, "LAK, whole hole": 532.03}, "mean_energy_eV": {"r²SCAN, whole hole": 538.17, "r²SCAN, half a hole": 538.37, "LAK, whole hole": 538.15}}, "change_from_the_perfect_film_eV": {"edge": {"r²SCAN, whole hole": -0.43, "r²SCAN, half a hole": -0.58, "LAK, whole hole": -0.44}, "mean energy": {"r²SCAN, whole hole": -0.05, "r²SCAN, half a hole": -0.18, "LAK, whole hole": -0.07}}, "run_times": ["r²SCAN ground state, with core levels and field gradients, in VASP, 2 runs (167 to 168 atoms): 493 to 626 s each on 16 vCPUs (AMD EPYC).", "r²SCAN single point with a core hole, and its absorption at that density, in VASP, 2 runs (167 to 168 atoms): 1,451 to 2,104 s each on 16 vCPUs (AMD EPYC, Intel Xeon).", "r²SCAN single point with half a core hole, and its absorption at that density, in VASP, 2 runs (167 to 168 atoms): 1,914 to 2,441 s each on 16 vCPUs (AMD EPYC, Intel Xeon).", "LAK single point with a core hole, and its absorption at that density, in VASP, 2 runs (167 to 168 atoms): 2,147 to 3,035 s each on 16 vCPUs (AMD EPYC, Intel Xeon).", "LAK ground state, with core levels and field gradients, in VASP, 2 runs (167 to 168 atoms): 549 to 1,013 s each on 16 vCPUs (Intel Xeon)."]}